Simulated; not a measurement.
{"material": "Fm-3m LaS(100) on P4₂/mnm MoO₂(100)", "family": "joints between two conductors", "design": {"substrate": "MoO2 P4_2/mnm", "film": "LaS", "fit": 1}, "method": "One abrupt interface between two stoichiometric slabs in vacuum, at 0 K, with the film strained to the substrate. Indices are on the axes of each space group's standard setting. Each crystal was relaxed beforehand in r²SCAN+rVV10 in VASP. The learned potential PET-MAD ranked its faces and endings, and with D3 chose the arrangement, and but for magnetic metals and some other magnets set the film's thinning and inner displacements and each slab's far face, which DFT holds as they are. r²SCAN+rVV10 in our DFT code (PAW, 480 eV, dipole correction) relaxed up to 6 Å on each side of the interface, and the same atoms of each slab alone, for up to three pairs of endings. The values are those of the pair with the highest work of separation less the cost of its two cuts, which is the potential's less what the bare slabs gain in DFT.", "check_against_measurements": {"summary": "The works were compared with published values for 30 pairs. The 6 pairs of solid elements, whose values rest on estimated surface energies, were 0.27 J/m² off (root mean square), but the 24 of a metal on a carbide, nitride or boride, mostly measured as liquid drops and then raised by 28% (the median by which the solid metals' calculated surface energies exceed their liquids' measured surface tensions), were 1.3 J/m² too high on average, and their differences hardly beat predicting none (1.15 against 1.26 J/m²). The work functions of 41 faces, nearly all of elements, were 0.31 eV off, and 0.11 eV too low on average. Works between other compounds, and the distance, are unchecked. About a fifth of the library was added after this comparison: most of its magnets, ordered alloys and semimetals, every crystal of over 24 atoms, and those with Pr, Nd or a noble gas.", "properties": {"work of separation": {"bar": "missed, with an error in a change of 1.18 J/m², against a bar of 0.45 and 1.44 for predicting no change", "least_change_taken_as_resolved": "1.45 J/m²"}, "contact potential": {"bar": "missed, with an error in a change of 0.41 eV, against a bar of 0.30 and 0.82 for predicting no change", "least_change_taken_as_resolved": "0.45 eV"}}}, "warnings": ["MoO₂ is taken to have no magnetic order, and so has no spin here, whether or not r²SCAN would give it a moment.", "Nothing tests how far the two crystals would react in time, or whether this interface could be grown. Other faces, endings or oxygen contents can give very different values."], "caution": "Some of these results are doubtful; see the notes after them.", "substrate": {"formula": "MoO2", "space_group": "P4_2/mnm", "lattice_lengths_A": [4.912, 4.912, 2.706], "face": "(100)", "cells_in_the_ending": 1, "outer_planes_before_relaxing": "O, Mo at 1.1 Å, O at 2.1 Å, O at 2.5 Å", "on_the_relaxed_bare_face": "each element's outermost atom lies at a depth of 0.0 Å for O and 1.3 Å for Mo", "bare_work_function_eV": 6.17}, "film": {"formula": "LaS", "space_group": "Fm-3m", "lattice_lengths_A": [5.866, 5.866, 5.866], "face": "(100)", "cells_in_the_ending": 1, "outer_planes_before_relaxing": "LaS, LaS at 2.9 Å", "on_the_relaxed_bare_face": "each element's outermost atom lies at a depth of 0.0 Å for S and 0.3 Å for La", "note": "The lattice lengths are the unstrained crystal's, and the bare levels the strained film's.", "bare_work_function_eV": 2.03}, "fit": "7 cells of LaS(100) on 9 of MoO₂(100), with [013] along [01-3], in 119.6 Å² and 191 atoms; the film is strained by +2.3% and −2.9% in the plane and +0.3% along its normal", "values": {"work_of_separation_J_per_m2": 1.93, "shortest_distance_across_A": 2.17, "contact_potential_eV": -4.14}, "standard_errors": {}, "definitions": {"work_of_separation_J_per_m2": "The energy to part the interface into two relaxed slabs, with the film still strained.", "shortest_distance_across_A": "The shortest distance between an atom of the substrate and one of the film.", "contact_potential_eV": "The film's work function less the substrate's, on the bare faces that join."}, "search": ["the learned potential PET-MAD, with D3's dispersion, relaxed 32 placings, and has a work of separation of 1.78 J/m² for this one", "MoO₂ ends, before relaxing and in one cell of its face, in O, Mo at 1.1 Å, O at 2.1 Å, O at 2.5 Å", "LaS ends, before relaxing and in one cell of its face, in LaS, LaS at 2.9 Å"], "other_endings": [], "bonding": "shortest distance across 2.17 Å (La–O, the film's atom first); contacts within 1.17 times their covalent radii and 0.7 Å of both atoms' shortest: La–O 10.9 per nm² at 2.17–2.86 Å", "structure": {"cell_A": [[8.117, 4.912, 0.0], [-8.117, 9.824, 0.0], [0.0, 0.0, 38.4]], "symbols": "O Mo O O Mo O O Mo O O Mo O O Mo O O Mo O O Mo O O Mo O O Mo O O Mo O O Mo O O Mo O O Mo O O Mo O O Mo O O Mo O O Mo O O Mo O O Mo O O Mo O O Mo O O Mo O O Mo O O Mo O O Mo O O Mo O O Mo O O Mo O O Mo O O Mo O O Mo O O Mo O O Mo O O Mo O O Mo O O Mo O O Mo O O Mo O O Mo O O Mo O O Mo O O Mo O O Mo O O Mo O O Mo O La S La S La S La S La S La S La S La S La S La S La S La S La S La S La S La S La S La S La S La S La S La S La S La S La S La S La S La S", "substrate_atoms": 135, "positions_from_the_learned_potential_A": [[-4.06, 10.0, 7.37], [-5.42, 9.84, 8.71], [4.06, 3.78, 9.58], [-5.41, 11.22, 9.95], [-4.06, 12.27, 11.12], [2.7, 3.53, 12.13], [-4.06, 10.89, 12.45], [-5.41, 9.82, 13.54], [4.08, 3.87, 14.62], [-5.42, 11.29, 14.98], [-3.93, 12.31, 15.97], [2.75, 3.47, 17.08], [-4.07, 10.97, 17.43], [-5.46, 9.84, 18.4], [4.13, 5.56, 19.91], [-1.36, 5.08, 7.37], [-2.71, 4.93, 8.71], [-1.35, 8.69, 9.58], [-2.71, 6.31, 9.95], [-1.35, 7.35, 11.12], [-2.71, 8.44, 12.13], [-1.35, 5.98, 12.45], [-2.71, 4.91, 13.54], [-1.34, 8.77, 14.63], [-2.7, 6.33, 14.98], [-1.28, 7.4, 15.94], [-2.77, 8.38, 17.13], [-1.39, 6.09, 17.46], [-2.59, 4.83, 18.35], [-1.46, 9.33, 19.67], [-1.36, 10.0, 7.37], [-2.71, 9.84, 8.71], [-1.35, 13.6, 9.58], [-2.71, 11.22, 9.95], [-1.35, 12.27, 11.12], [5.41, 3.53, 12.13], [-1.35, 10.89, 12.45], [-2.71, 9.82, 13.54], [-1.38, 13.68, 14.63], [-2.7, 11.18, 14.9], [-1.47, 12.27, 15.98], [5.41, 3.55, 17.17], [-1.39, 10.85, 17.52], [-2.87, 9.78, 18.34], [6.9, 4.7, 19.73], [-6.77, 10.0, 7.37], [-0.0, 0.02, 8.71], [1.35, 3.78, 9.58], [0.0, 1.4, 9.95], [1.35, 2.44, 11.12], [-0.0, 3.53, 12.13], [1.35, 1.07, 12.45], [0.0, 0.0, 13.54], [1.34, 3.87, 14.62], [0.03, 1.36, 14.89], [1.24, 2.49, 15.95], [-0.03, 3.54, 17.15], [1.33, 1.12, 17.45], [-7.97, 9.67, 18.3], [1.41, 4.45, 19.69], [1.35, 5.08, 7.37], [-0.0, 4.93, 8.71], [1.35, 8.69, 9.58], [0.0, 6.31, 9.95], [1.35, 7.35, 11.12], [-0.0, 8.44, 12.13], [1.35, 5.98, 12.45], [-0.0, 4.91, 13.54], [1.34, 8.75, 14.61], [-0.03, 6.28, 14.93], [1.35, 7.33, 15.97], [0.04, 8.38, 17.14], [1.38, 5.9, 17.45], [-0.13, 4.91, 18.39], [1.23, 8.52, 19.68], [1.35, 10.0, 7.37], [-0.0, 9.84, 8.71], [-6.77, 8.69, 9.58], [0.0, 11.22, 9.95], [1.35, 12.27, 11.12], [-0.0, 13.36, 12.13], [1.35, 10.89, 12.45], [-0.0, 9.82, 13.54], [-6.74, 8.75, 14.6], [-0.01, 11.25, 15.0], [1.49, 12.28, 15.94], [0.03, 13.25, 17.04], [1.35, 10.96, 17.48], [0.1, 9.75, 18.39], [-6.73, 8.66, 19.62], [4.05, 5.08, 7.37], [2.7, 4.93, 8.71], [4.06, 8.69, 9.58], [2.71, 6.31, 9.95], [4.06, 7.35, 11.12], [2.7, 8.44, 12.13], [4.06, 5.98, 12.45], [2.71, 4.91, 13.54], [4.06, 8.79, 14.62], [2.7, 6.29, 14.9], [3.95, 7.42, 15.92], [2.64, 8.41, 17.13], [4.05, 6.06, 17.35], [2.86, 4.88, 18.33], [4.04, 9.21, 19.76], [-4.06, 5.08, 7.37], [2.7, 9.84, 8.71], [-4.06, 8.69, 9.58], [2.71, 11.22, 9.95], [-4.06, 7.35, 11.12], [-5.41, 8.44, 12.13], [-4.06, 5.98, 12.45], [2.71, 9.82, 13.54], [-4.08, 8.75, 14.63], [2.72, 11.15, 14.91], [-4.16, 7.34, 16.0], [-5.41, 8.45, 17.1], [-4.1, 5.89, 17.52], [2.54, 9.72, 18.44], [-4.15, 10.22, 19.86], [6.76, 5.08, 7.37], [5.41, 4.93, 8.71], [-1.35, 3.78, 9.58], [5.41, 6.31, 9.95], [-1.35, 2.44, 11.12], [-2.71, 3.53, 12.13], [6.76, 5.98, 12.45], [5.41, 4.91, 13.54], [-1.34, 3.85, 14.62], [5.4, 6.36, 14.96], [-1.24, 2.44, 15.96], [-2.67, 3.45, 17.08], [6.83, 5.92, 17.41], [5.35, 4.99, 18.38], [-1.43, 4.91, 20.0], [5.62, 7.71, 30.78], [0.41, 3.5, 31.03], [0.41, 3.5, 27.98], [5.62, 7.71, 27.97], [5.61, 7.7, 25.08], [0.37, 3.51, 24.93], [0.37, 3.66, 21.55], [5.6, 7.67, 22.2], [2.14, 9.81, 30.78], [-3.07, 5.6, 31.03], [-3.07, 5.6, 27.98], [2.14, 9.81, 27.97], [2.16, 9.83, 25.09], [-3.04, 5.58, 24.9], [-3.03, 5.51, 21.68], [2.22, 9.98, 22.24], [-1.34, 11.92, 30.78], [1.56, 12.62, 31.03], [1.57, 12.62, 27.98], [-1.33, 11.92, 27.97], [-1.33, 11.92, 25.07], [1.56, 12.64, 24.92], [1.51, 12.79, 21.66], [-1.34, 11.93, 22.12], [3.3, 4.2, 30.78], [6.2, 4.9, 31.03], [6.21, 4.9, 27.98], [3.3, 4.2, 27.97], [3.27, 4.19, 25.1], [6.17, 4.89, 24.91], [5.89, 4.9, 21.74], [3.19, 4.0, 22.29], [-0.18, 6.3, 30.78], [2.72, 7.01, 31.03], [2.73, 7.01, 27.98], [-0.18, 6.31, 27.97], [-0.14, 6.33, 25.08], [2.73, 7.01, 25.0], [2.79, 7.33, 20.83], [0.01, 6.42, 22.23], [-3.65, 8.41, 30.78], [-0.75, 9.11, 31.03], [-0.75, 9.11, 27.98], [-3.65, 8.41, 27.97], [-3.65, 8.38, 25.08], [-0.74, 9.12, 24.91], [-0.54, 9.12, 21.68], [-3.62, 8.26, 22.2], [0.98, 0.69, 30.78], [-4.23, 11.22, 31.03], [-4.23, 11.22, 27.98], [0.98, 0.69, 27.97], [0.96, 0.7, 25.07], [-4.23, 11.19, 24.97], [-4.23, 11.09, 21.95], [0.94, 0.85, 22.19]], "relaxed_positions_A": [[-4.06, 10.0, 7.37], [-5.42, 9.84, 8.71], [4.06, 3.78, 9.58], [-5.41, 11.22, 9.95], [-4.06, 12.27, 11.12], [2.7, 3.53, 12.13], [-4.06, 10.89, 12.45], [-5.41, 9.82, 13.54], [4.09, 3.87, 14.62], [-5.4, 11.3, 14.97], [-3.93, 12.32, 15.98], [2.71, 3.46, 17.03], [-4.06, 10.95, 17.44], [-5.49, 9.84, 18.37], [4.13, 5.58, 19.84], [-1.36, 5.08, 7.37], [-2.71, 4.93, 8.71], [-1.35, 8.69, 9.58], [-2.71, 6.31, 9.95], [-1.35, 7.35, 11.12], [-2.71, 8.44, 12.13], [-1.35, 5.98, 12.45], [-2.71, 4.91, 13.54], [-1.37, 8.77, 14.65], [-2.73, 6.27, 14.92], [-1.46, 7.37, 15.99], [-2.72, 8.39, 17.27], [-1.43, 5.96, 17.44], [-2.71, 4.78, 18.36], [-1.33, 9.7, 19.78], [-1.36, 10.0, 7.37], [-2.71, 9.84, 8.71], [-1.35, 13.6, 9.58], [-2.71, 11.22, 9.95], [-1.35, 12.27, 11.12], [5.41, 3.53, 12.13], [-1.35, 10.89, 12.45], [-2.71, 9.82, 13.54], [-1.37, 13.69, 14.62], [-2.7, 11.19, 14.9], [-1.45, 12.29, 15.98], [5.42, 3.55, 17.18], [-1.35, 10.9, 17.47], [-2.75, 9.84, 18.37], [6.86, 4.8, 19.78], [-6.77, 10.0, 7.37], [-0.0, 0.02, 8.71], [1.35, 3.78, 9.58], [0.0, 1.4, 9.95], [1.35, 2.44, 11.12], [-0.0, 3.53, 12.13], [1.35, 1.07, 12.45], [0.0, 0.0, 13.54], [1.33, 3.87, 14.6], [0.01, 1.37, 14.88], [1.24, 2.51, 15.97], [0.01, 3.55, 17.15], [1.34, 1.06, 17.35], [-7.97, 9.73, 18.36], [1.4, 5.24, 19.88], [1.35, 5.08, 7.37], [-0.0, 4.93, 8.71], [1.35, 8.69, 9.58], [0.0, 6.31, 9.95], [1.35, 7.35, 11.12], [-0.0, 8.44, 12.13], [1.35, 5.98, 12.45], [0.0, 4.91, 13.54], [1.36, 8.76, 14.61], [-0.02, 6.34, 14.95], [1.45, 7.35, 15.95], [0.01, 8.32, 17.09], [1.4, 5.9, 17.35], [0.01, 4.97, 18.43], [1.25, 8.52, 19.64], [1.35, 10.0, 7.37], [-0.0, 9.84, 8.71], [-6.77, 8.69, 9.58], [0.0, 11.22, 9.95], [1.35, 12.27, 11.12], [-0.0, 13.36, 12.13], [1.35, 10.89, 12.45], [0.0, 9.82, 13.54], [-6.75, 8.76, 14.62], [-0.01, 11.25, 14.96], [1.44, 12.3, 15.96], [0.04, 13.27, 17.08], [1.34, 10.87, 17.41], [0.08, 9.73, 18.34], [-6.68, 8.65, 19.62], [4.05, 5.08, 7.37], [2.7, 4.93, 8.71], [4.06, 8.69, 9.58], [2.71, 6.31, 9.95], [4.06, 7.35, 11.12], [2.7, 8.44, 12.13], [4.06, 5.98, 12.45], [2.71, 4.91, 13.54], [4.05, 8.77, 14.61], [2.7, 6.28, 14.86], [3.92, 7.38, 15.95], [2.67, 8.43, 17.13], [4.03, 5.95, 17.33], [2.75, 4.9, 18.41], [4.0, 9.52, 19.86], [-4.06, 5.08, 7.37], [2.7, 9.84, 8.71], [-4.06, 8.69, 9.58], [2.71, 11.22, 9.95], [-4.06, 7.35, 11.12], [-5.41, 8.44, 12.13], [-4.06, 5.98, 12.45], [2.71, 9.82, 13.54], [-4.07, 8.76, 14.63], [2.73, 11.19, 14.93], [-4.06, 7.35, 16.0], [-5.39, 8.44, 17.1], [-4.08, 5.95, 17.54], [2.58, 9.75, 18.44], [-4.12, 10.15, 19.83], [6.76, 5.08, 7.37], [5.41, 4.93, 8.71], [-1.35, 3.78, 9.58], [5.41, 6.31, 9.95], [-1.35, 2.44, 11.12], [-2.71, 3.53, 12.13], [6.76, 5.98, 12.45], [5.41, 4.91, 13.54], [-1.34, 3.86, 14.62], [5.41, 6.36, 14.97], [-1.21, 2.45, 15.99], [-2.71, 3.39, 17.11], [6.84, 5.96, 17.42], [5.38, 4.98, 18.39], [-1.44, 4.94, 19.92], [5.55, 7.81, 30.79], [0.33, 3.6, 31.04], [0.33, 3.6, 27.99], [5.55, 7.81, 27.98], [5.53, 7.8, 25.1], [0.3, 3.6, 24.94], [0.31, 3.78, 21.48], [5.52, 7.76, 22.23], [2.07, 9.92, 30.79], [-3.15, 5.71, 31.04], [-3.15, 5.71, 27.99], [2.07, 9.92, 27.98], [2.1, 9.93, 25.1], [-3.12, 5.7, 24.92], [-3.06, 5.61, 21.75], [2.15, 10.02, 22.28], [-1.41, 12.02, 30.79], [1.49, 12.72, 31.04], [1.49, 12.73, 27.99], [-1.41, 12.02, 27.98], [-1.41, 12.03, 25.09], [1.49, 12.74, 24.93], [1.48, 12.85, 21.67], [-1.42, 12.04, 22.19], [3.23, 4.3, 30.79], [6.13, 5.01, 31.04], [6.13, 5.01, 27.99], [3.23, 4.31, 27.98], [3.18, 4.3, 25.1], [6.1, 5.0, 24.93], [5.86, 4.99, 21.77], [3.1, 4.18, 22.3], [-0.25, 6.41, 30.79], [2.65, 7.11, 31.04], [2.65, 7.11, 27.99], [-0.25, 6.41, 27.98], [-0.21, 6.41, 25.12], [2.66, 7.12, 25.03], [2.61, 7.26, 20.91], [-0.14, 6.49, 22.3], [-3.73, 8.52, 30.79], [-0.83, 9.22, 31.04], [-0.83, 9.22, 27.99], [-3.73, 8.52, 27.98], [-3.72, 8.5, 25.09], [-0.8, 9.22, 24.95], [-0.63, 9.24, 21.85], [-3.64, 8.39, 22.24], [0.91, 0.8, 30.79], [-4.31, 11.32, 31.04], [-4.31, 11.32, 27.99], [0.91, 0.8, 27.98], [0.9, 0.81, 25.06], [-4.31, 11.31, 24.93], [-4.31, 11.22, 21.85], [0.86, 0.94, 22.17]], "largest_force_eV_per_A": 0.14}, "notes_on_the_results": {"warnings": ["The joined cell has rearranged, moving an atom of O in MoO₂ by 1.8 Å and an atom of La in LaS by 1.2 Å, and another search could end elsewhere."]}, "run_times": ["structure search with the learned potential PET-MAD and D3 (191 atoms): 522 s on 16 vCPUs (AMD EPYC).", "r²SCAN+rVV10 relaxation of a slab in our DFT code, 4 runs (56 to 191 atoms): 56 to 1,601 s each on 16 vCPUs (AMD EPYC).", "r²SCAN+rVV10 single point of a slab in our DFT code (191 atoms): 219 s on 60 vCPUs (AMD EPYC).", "r²SCAN+rVV10 single point of a slab in our DFT code, 2 runs (56 to 135 atoms): 145 to 275 s each on 16 vCPUs (AMD EPYC)."]}